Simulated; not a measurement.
{"formula": "MgTiIrPt", "space_group": "I-4m2", "property": "Mössbauer parameters", "of": {"nucleus": "193Ir"}, "method": {"name": "r²SCAN", "program": "dft", "known_error": "These runs use's own PAW data, which differ from the ground state's."}, "notes": ["Spin–orbit coupling is left out, which can move the gradients at and beside Ir and Pt. In our tests it moved some heavy elements' by next to nothing, and Bi's in Bi₂Se₃ by over half."], "structure": {"cell": {"a": 4.167, "c": 6.915}, "sites": [["Mg", "2a", 0, 0, 0], ["Ti", "2b", 0, 0, 0.5], ["Ir", "2c", 0, 0.5, 0.25], ["Pt", "2d", 0, 0.5, 0.75]], "relaxed_in": "r²SCAN", "starting_structure": "a calculated one from the Alexandria database"}, "values": {"sites": {"Ir": {"isomer_shift_mm_per_s": 0.73, "quadrupole_splitting_mm_per_s": 1.34, "Vzz_1e21_V_per_m2": 8.7, "asymmetry": 0, "Vzz_axis": "along c"}}}, "ground_state": {"method": "r²SCAN", "program": "dft", "energy_above_hull_meV_per_atom": 50, "magnetic_order": "none"}, "notes_on_the_results": {"notes": ["The parameters are for atoms at rest. Velocities are for the γ ray of 73 keV. The splitting has the sign of eQVzz, for the ground level's tabulated quadrupole moment Q of +751 mb (Stone, IAEA, INDC(NDS)-0833, 2021).", "By Löwdin's projections in the DFT code, Ir's d orbitals hold 8.27 electrons, and dxy + dx²−y² − (dxz + dyz)/2 − dz² is −0.10, with z along the axis of Vzz. These counts move charge from anions to cations, so they compare only between sites with like neighbours, and to about 0.03 electron. A positive imbalance makes Vzz more positive, but uneven p orbitals, which aren't counted, often outweigh it.", "The isomer shift is against Ir metal, from the density at the nucleus by a straight line that is fitted to the measured shifts of 7 sites. So few sites make the known error itself unsure, and five of them are complex ions, which we calculated in salts of our own choice."]}, "run_times": {"this_property": ["r²SCAN single point with electric field gradients (4 atoms, 18,000 k-points): 94 s on 4 vCPUs (Intel Xeon).", "r²SCAN single point with electric field gradients on a coarser k-mesh as a check (4 atoms, 6,400 k-points): 52 s on 4 vCPUs (Intel Xeon).", "r²SCAN single point (4 atoms, 3,456 k-points): 30 s on 4 vCPUs (AMD EPYC).", "Together these used 12 vCPU-minutes."]}}